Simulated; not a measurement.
{"formula": "Cs3Ag3As2", "space_group": "R-3m", "property": "electric field gradients and quadrupole couplings", "method": {"name": "r²SCAN+rVV10", "program": "dft", "known_error": "In our tests on 74 crystals, 83 quadrupole couplings of various elements lay typically 10% from the measured ones, and within 25% four times in five, though small ones can be far off."}, "notes": ["The gradients are for atoms at rest. Vzz is the tensor's principal value of largest size. A coupling is the size of eQVzz/h, for the isotope's tabulated quadrupole moment Q (Stone, IAEA, INDC(NDS)-0833, 2021). A site's number counts its element's sites in the structure's order.", "The remaining notes are on the crystal's structure and ground state.", "The gap in r²SCAN+rVV10 is typically 20 to 30% too narrow, by our tests."], "structure": {"cell": {"a": 6.367, "c": 21.972}, "sites": [["Cs", "3a", 0, 0, 0], ["Cs", "6c", 0, 0, 0.4094], ["Ag", "9d", 0.5, 0, 0.5], ["As", "6c", 0, 0, 0.2463]], "relaxed_in": "r²SCAN+rVV10", "starting_structure": "a calculated one, made by putting other elements into a structure from the Materials Project or the Crystallography Open Database and relaxing it with the learned potential PET-OMat"}, "values": {"sites": {"Cs1": {"Vzz_1e21_V_per_m2": -4.92, "asymmetry": 0.0, "isotope": "133Cs", "quadrupole_coupling_size_MHz": 0.408, "highest_NQR_line_MHz": 0.087}, "Cs2": {"Vzz_1e21_V_per_m2": 4.05, "asymmetry": 0.0, "isotope": "133Cs", "quadrupole_coupling_size_MHz": 0.336, "highest_NQR_line_MHz": 0.072}, "Ag": {"Vzz_1e21_V_per_m2": -20.7, "asymmetry": 0.14}, "As": {"Vzz_1e21_V_per_m2": 3.36, "asymmetry": 0.0, "Vzz_axis": "along c", "isotope": "75As", "quadrupole_coupling_size_MHz": 25.3, "highest_NQR_line_MHz": 12.6}}}, "ground_state": {"method": "r²SCAN+rVV10", "program": "dft", "energy_above_hull_meV_per_atom": 0, "magnetic_order": "none"}, "notes_on_the_results": {"notes": ["By Löwdin's projections, As's p orbital along the axis of Vzz holds 1.33 electrons, and the two across it 1.37 each on average. These counts move charge from anions to cations, so they compare only between sites with like neighbours, and to about 0.03 electron. In our tests an imbalance of under 0.2 electron followed the gradient poorly."]}, "run_times": {"this_property": ["r²SCAN+rVV10 single point with electric field gradients (8 atoms, 196 k-points): 22 s on 4 vCPUs (Intel Xeon).", "r²SCAN+rVV10 single point (8 atoms, 196 k-points): 29 s on 4 vCPUs (Intel Xeon).", "Together these used 3.4 vCPU-minutes."]}}